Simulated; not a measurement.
{"formula": "MgNiF6", "space_group": "R-3", "property": "Seebeck coefficient against doping and temperature", "of": {"carriers": "electrons"}, "method": {"name": "Boltzmann equation at a constant relaxation time, on HSE06's bands with spin–orbit coupling, as our own script fitted them to its levels and r²SCAN's", "program": "The DFT code and BoltzTraP2 26.3.1", "known_error": "In our only tests with gaps over 1 eV in r²SCAN, on three oxides and TiCoSb, whose gaps reach 2.2 eV, it fell short of all 14 measured coefficients, typically by a third."}, "notes": ["BoltzTraP2 interpolated the bands from 92 k-points that symmetry leaves distinct, and misses further points near the edges by about 2 meV.", "Each mass is that of one parabolic band with as many electrons and the same conductivity or Seebeck coefficient.", "The values without an axis are for grains of all orientations side by side.", "While one sign of carrier conducts, the coefficient depends on how the relaxation time changes with energy, and not on its length. The second set of values has scattering in proportion to the density of states, which in doped crystals missed measurements by more, nearly always falling short, and sometimes had the wrong sign.", "Doping only moves the Fermi level in the static crystal's bands, which is crude at 10²¹ per cm³. Phonon drag and polarons are left out, and whether the crystal can be so doped or so heated isn't calculated.", "The remaining notes are on the crystal's structure and ground state.", "In a compound of low-spin Fe, Co or Ni without moments, the gap in r²SCAN+U can be too wide as well as too narrow."], "caution": "Some of these results are doubtful; see the notes after them.", "values": {"net_doping_per_cm3": [1e+18, 1e+19, 1e+20, 1e+21], "seebeck_coefficient_microvolt_per_K": {"300 K": [-805, -606, -408, -214], "600 K": [-861, -663, -464, -266], "900 K": [-884, -686, -487, -288]}, "seebeck_coefficient_with_scattering_by_density_of_states_microvolt_per_K": {"300 K": [-752, -553, -356, -165], "600 K": [-829, -630, -432, -235], "900 K": [-861, -663, -464, -265]}, "seebeck_coefficient_by_axis_microvolt_per_K": {"a": {"300 K": [-810, -612, -414, -219], "600 K": [-861, -663, -464, -265], "900 K": [-881, -683, -484, -285]}, "c": {"300 K": [-800, -601, -403, -209], "600 K": [-861, -663, -465, -266], "900 K": [-887, -688, -490, -290]}}, "conductivity_over_relaxation_time_1e18_per_ohm_m_s": {"300 K": [0.0037, 0.037, 0.36, 3.4], "600 K": [0.0022, 0.022, 0.22, 2.1], "900 K": [0.0015, 0.015, 0.15, 1.4]}, "conductivity_over_relaxation_time_by_axis_1e18_per_ohm_m_s": {"a": {"300 K": [0.0027, 0.027, 0.27, 2.5], "600 K": [0.0016, 0.016, 0.16, 1.6], "900 K": [0.0011, 0.011, 0.11, 1.0]}, "c": {"300 K": [0.0056, 0.056, 0.56, 5.1], "600 K": [0.0033, 0.033, 0.32, 3.1], "900 K": [0.0022, 0.022, 0.22, 2.1]}}, "fermi_level_above_the_conduction_band_bottom_eV": {"300 K": [-0.19, -0.13, -0.07, 0.0], "600 K": [-0.43, -0.31, -0.19, -0.07], "900 K": [-0.69, -0.52, -0.34, -0.15]}, "conductivity_mass_in_electron_masses": {"300 K": [7.7, 7.7, 7.7, 8.3], "600 K": [13, 13, 13, 14], "900 K": [19, 19, 19, 20]}, "seebeck_mass_in_electron_masses": {"300 K": [11, 11, 11, 11], "600 K": [8.6, 8.6, 8.6, 8.3], "900 K": [6.9, 6.9, 6.8, 6.6]}, "highest_power_factor_over_relaxation_time_1e10_W_per_m_K2_s": {"300 K": 16, "600 K": 15, "900 K": 12}, "doping_at_that_power_factor_per_cm3": {"300 K": 1e+21, "600 K": 1e+21, "900 K": 1e+21}, "seebeck_coefficient_at_that_power_factor_microvolt_per_K": {"300 K": -214, "600 K": -266, "900 K": -288}, "gap_of_these_bands_eV": 4.17}, "structure": {"cell": {"a": 4.831, "c": 13.021}, "sites": [["Mg", "3a", 0, 0, 0], ["Ni", "3b", 0, 0, 0.5], ["F", "18f", 0.0193, 0.3086, 0.5789]], "relaxed_in": "r²SCAN+U (U = 2.4 eV on Ni)", "starting_structure": "a calculated one from the Materials Project"}, "ground_state": {"method": "r²SCAN+U", "program": "dft", "energy_above_hull_meV_per_atom": 0, "magnetic_order": "none"}, "notes_on_the_results": {"notes": ["The electrons are so heavy that they may hop rather than move in bands, which the calculation assumes.", "The bands are r²SCAN's, corrected by a fit to HSE06's own levels at 99 k-points. Near the edges the fit misses a point that is left out of it by about 22 meV, on average.", "The bands have a gap of 4.17 eV, against a gap of 2.13 eV in r²SCAN with spin–orbit coupling.", "Within 0.3 eV of their bottom, the conduction bands have minima at the zone-boundary point k = (0, 0.5, 1) (3 valleys) and at the zone-boundary point k = (0, 0, 1.5) (one valley, 0.16 eV higher). Here k is in the reciprocal axes of the conventional cell. Near the valence band's top the fit misses one of HSE06's own levels by 164 meV. Valleys with a barrier of under 15 meV between them count as one.", "The highest power factor is sought among the dopings of 10¹⁷ to 10²¹ per cm³ that give the coefficient the carriers' own sign, and leave the Fermi level within 0.5 eV of the gap. At 300, 600 and 900 K it is still rising at one of those limits."]}, "run_times": {"this_property": ["r²SCAN single point, 2 runs (8 atoms): 6 s (100 k-points) and 8 s (448 k-points) on 4 vCPUs (AMD EPYC).", "r²SCAN single point with band energies, 3 runs (8 atoms, 100 k-points): from 5 s (bands at 45 k-points) to 10 s (bands at 145 k-points) on 4 vCPUs (AMD EPYC), summing to 22 s.", "r²SCAN+SOC single point with band energies, 2 runs (8 atoms, 100 k-points): 5 s (bands at 78 k-points) and 6 s (bands at 46 k-points) on 16 vCPUs (AMD EPYC).", "r²SCAN+SOC single point with band energies, 2 runs (8 atoms, 100 k-points): 8 s (bands at 8 k-points) and 9 s (bands at 14 k-points) on 4 vCPUs (AMD EPYC).", "Gaussian-process model of a hybrid's correction to the bands, 5 runs: 1 to 3 s each on 4 vCPUs (AMD EPYC), summing to 10 s.", "HSE06+SOC single point with band energies, 4 runs (8 atoms, 4×4×4 k-mesh, light settings): from 36 s (bands at 25 k-points) to 50 s (bands at 20 k-points) on 16 vCPUs (AMD EPYC), summing to 2.9 min.", "BoltzTraP2, band interpolation and Boltzmann transport (8 atoms, 13 bands, 92 irreducible k-points): 9 s on 4 vCPUs (AMD EPYC).", "BoltzTraP2, band interpolation and search for valleys (8 atoms, 13 bands, 92 irreducible k-points): 3 s on 4 vCPUs (AMD EPYC).", "Together these used 54 vCPU-minutes."]}}